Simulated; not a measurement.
{"formula": "Ce2Zn17", "space_group": "R-3m", "property": "Bader charges", "method": {"name": "r²SCAN, with Bader's analysis of the density", "program": "our DFT code", "known_error": "In our tests on over 100 crystals, our DFT code's and VASP's mean charges of an element differed by 0.01 e in the median, and by about 0.3 e at most, in perchlorates, where our DFT code's match a calculation with all the electrons."}, "notes": ["Sites are numbered by element in the order of the structure's list, and are given only where an element's atoms differ by 0.05 e or more.", "A Bader charge is not an oxidation state: in a salt it's usually smaller, and in an alloy it also counts how the atoms share the space.", "Our own script averages the atoms' charges, and gives any maximum of the density on a bond between two like atoms of a non-metal or metalloid to those atoms.", "Electrons between the atoms, as in an electride, count as an atom's unless the density has a maximum there.", "The remaining notes are on the crystal's structure and ground state.", "r²SCAN leaves the 4f electron of trivalent Ce at the Fermi level, which can make an insulator a metal. A partly filled 4f shell has several states in r²SCAN, and a calculation can end in one that is up to 0.1 eV per atom above the lowest.", "r²SCAN can give a metal moments that are too large, or that the real one lacks, and can choose the wrong order."], "structure": {"cell": {"a": 8.953, "c": 13.127}, "sites": [["Ce", "6c", 0, 0, 0.3366], ["Zn", "6c", 0, 0, 0.0987], ["Zn", "9d", 0.5, 0, 0.5], ["Zn", "18f", 0.291, 0, 0], ["Zn", "18h", 0.1637, 0.8363, 0.4878]], "relaxed_in": "r²SCAN", "starting_structure": "a measured one from the Crystallography Open Database"}, "values": {"mean_charges_e": {"Ce": 1.38, "Zn": -0.16}, "charges_of_unlike_sites_e": {"Zn1": -0.11, "Zn2": -0.12, "Zn3": -0.17, "Zn4": -0.2}, "mean_basin_volumes_Å3": {"Ce": 21.4, "Zn": 15.3}}, "ground_state": {"method": "r²SCAN", "program": "our DFT code", "energy_above_hull_meV_per_atom": 0, "magnetic_order": "antiferromagnetic"}, "run_times": {"this_property": ["Our DFT code, r²SCAN single point with Bader charges (38 atoms, 144 k-points, spin-polarised): 4.2 min on 32 vCPUs (AMD EPYC)."]}}